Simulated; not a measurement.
{"formula": "Na2CdGe2Se6", "space_group": "Cc", "property": "refractive index and optical absorption", "method": {"name": "r²SCAN+rVV10 by independent particles, moved to HSE06's gap, without excitons, local fields, phonons or spin–orbit coupling", "program": "dft", "known_error": "In our tests on 54 crystals with direct gaps over 1.2 eV, it missed the refractive index measured below the gap by 3% on average, while Abbe numbers were about a quarter too high, and absorption near the edge was often only half the measured."}, "notes": ["The onsets share the error of HSE06's gap. In our tests on 150 semiconductors to which it gave 1 to 4 eV, HSE06 missed the measured gap by 0.3 eV on average, and was up to about 1 eV too narrow in ionic ones.", "The remaining notes are on the crystal's structure and ground state.", "The gap in r²SCAN+rVV10 is typically 20 to 30% too narrow, by our tests."], "caution": "Some of these results are doubtful; see the notes after them.", "structure": {"cell": {"a": 7.542, "b": 13.22, "c": 12.11, "beta": 98.49}, "sites": [["Na", "4a", 0, 0.0042, 0], ["Na", "4a", 0.1095, 0.3009, 0.633], ["Cd", "4a", 0.1692, 0.2515, 0.2906], ["Ge", "4a", 0.0483, 0.3599, 0.0106], ["Ge", "4a", 0.3589, 0.0228, 0.7623], ["Se", "4a", 0.0892, 0.0581, 0.2732], ["Se", "4a", 0.1279, 0.4333, 0.8438], ["Se", "4a", 0.3158, 0.3449, 0.1322], ["Se", "4a", 0.3433, 0.1884, 0.8182], ["Se", "4a", 0.3755, 0.2865, 0.4835], ["Se", "4a", 0.3898, 0.0034, 0.0697]], "relaxed_in": "r²SCAN+rVV10", "starting_structure": "a measured one from the Crystallography Open Database"}, "values": {"refractive_index_at_long_wavelengths": 2.38, "electronic_permittivity": 5.66, "refractive_index_at_589_nm": 2.57, "refractive_index_at_589_nm_by_polarisation": {"at 26° from c": 2.54, "at 35° from a": 2.58, "along b": 2.59}, "birefringence_at_long_wavelengths": 0.042, "birefringence_at_589_nm": 0.049, "abbe_number": null, "onset_of_direct_absorption_at_1_per_μm_eV": 2.59, "onset_above_band_gap_eV": 0.14, "onset_of_direct_absorption_at_10_per_μm_eV": 3.11, "direct_absorption_at_589_nm_per_μm": 0, "efficiency_of_an_ideal_solar_cell_0.5_μm_thick_by_direct_absorption_percent": 10.5}, "ground_state": {"method": "r²SCAN+rVV10", "program": "dft", "energy_above_hull_meV_per_atom": 5, "magnetic_order": "none"}, "notes_on_the_results": {"notes": ["Every transition is moved up by 0.54 eV, which makes the least direct gap 2.45 eV, as in HSE06. That is also its band gap.", "The transition across r²SCAN+rVV10's least direct gap, at Γ, is allowed: its Kane energy 2|p|²/m is 1.00 eV, as a mean over polarisations. That is summed over the 2 transitions within about 0.03 eV of the lowest.", "Some polarisation reaches 1 per μm at 2.50 eV, and at 2.71 eV all of them do, a spread of 0.22 eV. The first polarisation lies perpendicular to the ab plane and the last at 4° from a, 86° apart.", "Up to 9 eV, the mean ε₂, smoothed by 0.1 eV, has a peak of 8.3 at 5.9 eV.", "The mean index rises by 0.2146 from 656 to 486 nm, for an Abbe number of 7.3, which doesn't count, since the crystal absorbs at or near those wavelengths.", "Sunlight (AM1.5G) offers 6.8 mA/cm² above the band gap of 2.45 eV, of which a film 500 nm thick on a mirror, with no reflection at its front, absorbs 5.3. With only the radiative loss of a perfect absorber with that gap, a film's efficiency would be 10.5%.", "Spin–orbit coupling, which is left out, narrows the band gap by 0.06 eV, and may move the onsets by as much."]}, "run_times": {"this_property": ["HSE06 single point with band energies (22 atoms, 18 k-points, bands at 4 k-points): 82 s on 32 vCPUs (AMD EPYC).", "r²SCAN+rVV10 single point with independent-particle optics, 2 runs (22 atoms, 30 k-points): 33 s (1 k-point for the optics, 40 empty bands) and 7.5 min (107 empty bands, k·p interpolation between the k-points) on 16 vCPUs.", "Together these used 2.9 vCPU-hours."]}}